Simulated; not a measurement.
{"formula": "MgNi2O4", "space_group": "Pbcm", "property": "Bader charges", "method": {"name": "r²SCAN+U (U = 2.4 eV on Ni), with Bader's analysis of the density", "program": "our DFT code", "known_error": "In our tests on over 100 crystals, our DFT code's and VASP's mean charges of an element differed by 0.01 e in the median, and by about 0.3 e at most, in perchlorates, where our DFT code's match a calculation with all the electrons."}, "notes": ["Sites are numbered by element in the order of the structure's list, and are given only where an element's atoms differ by 0.05 e or more.", "A Bader charge is not an oxidation state: in a salt it's usually smaller, and in an alloy it also counts how the atoms share the space.", "Our own script averages the atoms' charges, and gives any maximum of the density on a bond between two like atoms of a non-metal or metalloid to those atoms.", "Electrons between the atoms, as in an electride, count as an atom's unless the density has a maximum there.", "The remaining notes are on the crystal's structure and ground state.", "r²SCAN+U can choose the wrong magnetic order, or give one to a crystal that really has none."], "caution": "The crystal's structure or ground state is in some doubt; see the notes after the results.", "values": {"mean_charges_e": {"Mg": 1.77, "Ni": 1.45, "O": -1.17}, "charges_of_unlike_sites_e": {"O1": -1.13, "O2": -1.23, "O3": -1.15}, "mean_basin_volumes_Å3": {"Mg": 4.7, "Ni": 7.4, "O": 10.8}}, "structure": {"cell": {"a": 2.89, "b": 9.405, "c": 9.24}, "sites": [["Mg", "4d", 0.2175, 0.1451, 0.25], ["Ni", "8e", 0.2687, 0.6136, 0.5701], ["O", "4c", 0.1641, 0.25, 0], ["O", "4d", 0.2826, 0.795, 0.25], ["O", "8e", 0.2756, 0.527, 0.1132]], "relaxed_in": "r²SCAN+U (U = 2.4 eV on Ni)", "starting_structure": "a calculated one from the Materials Project"}, "ground_state": {"method": "r²SCAN+U", "program": "our DFT code", "energy_above_hull_meV_per_atom": 73, "magnetic_order": "ferromagnetic", "kind_of_order_is_decided_in_this_method": false}, "notes_on_the_results": {"notes": ["The remaining notes are on the crystal's structure and ground state.", "Another structure of this formula, one from our own calculations in space group Imma, lies 70 meV per atom below the crystal.", "The magnetic order is undecided, since the lowest states are too close to rank with confidence.", "The crystal comes out as a metal with its U, which suits insulators: a U favours moments, and an order of charges or orbitals that would open a gap can be missed."]}, "run_times": {"this_property": ["Our DFT code, r²SCAN+U single point with Bader charges (28 atoms, 352 k-points, spin-polarised): 1.7 min on 16 vCPUs (AMD EPYC)."]}}